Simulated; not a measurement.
{"formula": "CeAc3N4", "space_group": "Pmn2_1", "property": "magnetic ground state among collinear orders", "method": {"name": "r²SCAN", "program": "dft", "known_error": "On compounds of Ce, Yb and the actinides in our tests, it told rightly whether a magnet has a net moment or is an antiferromagnet in 29 of 41, and gave moments to 30 of 43 that have no magnetic order."}, "notes": ["The moments are spins alone, and a site's is that within a sphere whose radius is about 0.4 of its atom's shortest bond.", "The values with spin–orbit coupling rest on a further run, with no atom moved and the spins started along c. All the others leave it out. A small change in Ce's spin doesn't show that the coupling matters little.", "r²SCAN leaves the 4f electron of trivalent Ce at the Fermi level, which can make an insulator a metal. A partly filled 4f shell has several states in r²SCAN, and a calculation can end in one that is up to 0.1 eV per atom above the lowest.", "r²SCAN can give a metal moments that are too large, or that the real one lacks, and can choose the wrong order.", "The moment on Ce is the spin alone, without the orbital moment, which opposes the spin and is usually larger."], "caution": "Some of these results are doubtful; see the notes after them.", "structure": {"cell": {"a": 10.646, "b": 5.374, "c": 5.657}, "sites": [["Ce", "2a", 0, 0.2386, 0], ["Ac", "2a", 0, 0.7494, 0.4896], ["Ac", "4b", 0.2509, 0.2498, 0.4941], ["N", "2a", 0, 0.2456, 0.4071], ["N", "2a", 0, 0.7786, 0.9462], ["N", "4b", 0.2374, 0.2527, 0.9557]], "relaxed_in": "r²SCAN", "starting_structure": "a calculated one from the Alexandria database"}, "values": {"magnetic_order": "antiferromagnetic", "kind_of_order_is_decided_in_this_method": false, "net_moment_μB_per_formula_unit": 0.0, "site_moments_μB": {"Ce": [0.72, -0.72]}, "with_spin_orbit": {"sizes_of_spin_moments_μB": {"Ce": 0.7}}, "without_it_on_the_same_k_points": {"sizes_of_spin_moments_μB": {"Ce": 0.72}}, "list_of_orders": [{"order": "the ground state's order (spins opposed in all of the Ce–Ce pairs at 5.37 Å, all at 5.66 Å and half at 6.55 Å)", "energy_meV_per_magnetic_atom": -3.0}, {"order": "spins opposed in all of the Ce–Ce pairs at 5.37 Å, none at 5.66 Å and all at 6.55 Å", "energy_meV_per_magnetic_atom": -2.7}, {"order": "spins opposed in all of the Ce–Ce pairs at 5.37 Å, none at 5.66 Å and none at 6.55 Å", "energy_meV_per_magnetic_atom": -2.2}, {"order": "spins opposed in all of the Ce–Ce pairs at 5.37 Å, none at 5.66 Å and half at 6.55 Å", "energy_meV_per_magnetic_atom": -2.0}, {"order": "parallel spins", "energy_meV_per_magnetic_atom": 0}]}, "ground_state": {"method": "r²SCAN", "program": "dft", "energy_above_hull_meV_per_atom": 22}, "notes_on_the_results": {"notes": ["By their coarse meshes of k-points, the list's energies can be several meV off.", "The magnetic order is undecided, since the lowest states are too close to rank with confidence. One of them has a net moment of 0.8 μB per formula unit, and the values are for another. Spins are opposed in all of the Ce–Ce pairs at 5.37 Å and in all at 5.66 Å. The spins form alternating (011) layers, 3.9 Å apart. The pairs that N bridges at over 140° are Ce–N–Ce at 5.37 Å (167°), all opposed.", "This is the lowest state found from nine collinear starts. The list's distances and energies, per Ce, are from rougher runs with fewer k-points, on the structure relaxed from parallel spins. With the full k-points, and relaxed only where that promised a gain, this state lies 1.8 meV per Ce below parallel spins. Relaxing this order promised next to no gain, so its structure is the one to which the parallel start relaxed. The list leaves out further states, from −0.9 up."]}}